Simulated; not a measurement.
{"formula": "Cd4MnS5", "space_group": "R3m", "property": "magnetic ground state among collinear orders", "method": {"name": "r²SCAN+rVV10", "program": "dft", "known_error": "On insulators without a U in our tests, it told rightly whether a magnet has a net moment or is an antiferromagnet in 124 of 135, missed measured ordered moments by 0.4 μB on average, and gave an order to 9 of 22 that really have none. Its competing phases and elements may have used any of our builds. Put on one zero, their energies agreed within 0.13 meV per atom in nine of ten, but about one magnetic run in fifty ended in another state."}, "notes": ["The moments are spins alone, and a site's is that within a sphere whose radius is about 0.4 of its atom's shortest bond.", "Without a U, the gap in r²SCAN+rVV10 of a compound with moments on an open d shell can be several times too narrow."], "caution": "Some of these results are doubtful; see the notes after them.", "structure": {"cell": {"a": 4.093, "c": 50.169}, "sites": [["Cd", "3a", 0, 0, 0], ["Cd", "3a", 0, 0, 0.1972], ["Cd", "3a", 0, 0, 0.4013], ["Cd", "3a", 0, 0, 0.5987], ["Mn", "3a", 0, 0, 0.8003], ["S", "3a", 0, 0, 0.1466], ["S", "3a", 0, 0, 0.3509], ["S", "3a", 0, 0, 0.5482], ["S", "3a", 0, 0, 0.7524], ["S", "3a", 0, 0, 0.9496]], "relaxed_in": "r²SCAN+rVV10", "starting_structure": "a calculated one from the Materials Project"}, "values": {"magnetic_order": "antiferromagnetic", "kind_of_order_is_decided_in_this_method": true, "net_moment_μB_per_formula_unit": 0.0, "site_moments_μB": {"Mn": [4.2, -4.2]}, "list_of_orders": [{"order": "the ground state's order (spins opposed in 2/3 of the Mn–Mn pairs at 4.10 Å, 1/3 at 7.11 Å and 2/3 at 16.89 Å)", "energy_meV_per_magnetic_atom": -70}, {"order": "spins opposed in 2/3 of the Mn–Mn pairs at 4.10 Å, 2/3 at 7.11 Å and 2/3 at 16.89 Å", "energy_meV_per_magnetic_atom": -69}, {"order": "spins opposed in 2/3 of the Mn–Mn pairs at 4.10 Å, 2/3 at 7.11 Å and 1/3 at 16.89 Å", "energy_meV_per_magnetic_atom": -69}, {"order": "spins opposed in none of the Mn–Mn pairs at 4.10 Å, none at 7.11 Å and all at 16.89 Å", "energy_meV_per_magnetic_atom": -0.1}, {"order": "parallel spins", "energy_meV_per_magnetic_atom": 0}]}, "ground_state": {"method": "r²SCAN+rVV10", "program": "dft", "energy_above_hull_meV_per_atom": 13}, "notes_on_the_results": {"notes": ["By their coarse meshes of k-points, the list's energies can be several meV off.", "Another structure of this formula, one from the Materials Project in space group Cm, lies 6 meV per atom below the crystal.", "Spins are opposed in 2/3 of the Mn–Mn pairs at 4.09 Å.", "This is the lowest state found from five collinear starts. The list's distances and energies, per Mn, are from rougher runs with fewer k-points, on the structure relaxed from parallel spins. With the two compared states relaxed and with the full k-points, this state lies 73 meV per Mn below parallel spins.", "By our own fit to the orders' energies, the Mn–Mn pairs at 4.10 Å favour opposed spins, yet this order has 1/3 of them parallel. So a non-collinear order, which this search leaves out, is likely to be lower.", "In its magnetic order, a distortion shifts atoms by up to 0.01 Å, which is averaged out in the structure that is given."]}}